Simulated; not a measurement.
{"formula": "LaCu2O4", "space_group": "I4_1/a", "property": "infrared spectrum", "method": {"name": "r²SCAN, from the harmonic vibrations at Γ and the Born charges, with those charges from Berry phases, and with the electronic permittivity in HSE06", "program": "dft", "known_error": "In our tests of r²SCAN on 200 measured infrared and Raman lines of 41 crystals, half of the frequencies were within 1.6% and nine in ten within 7%, soft ones worst, but no intensity was compared with a measurement; none of those tests was on a magnet."}, "notes": ["In our tests HSE06's electronic permittivity was 5% below the measured one in MnO, and 7 to 25% below PBEsol+U's in four oxides.", "By symmetry, the optical modes are 3Ag + 4Bg + 4Eg, seen in Raman spectra alone; 6Au + 6Eu, seen in infrared spectra alone; and 6Bu, seen in neither.", "The magnetic order has less symmetry than the atoms, and the modes are averaged over its domains, so any splitting that it causes is left out.", "The lines are at their harmonic, transverse frequencies. Stability away from Γ wasn't calculated. Intensities are areas, averaged over directions and for a mole of the formula as it's written. A relative one has the largest as 100, and is null where symmetry forbids the line. Brackets give the direction of the field that is absorbed. Only the main shares of the kinetic energy are given. A line with no motion named may still stretch bonds.", "The remaining notes are on the crystal's structure and ground state.", "r²SCAN can choose the wrong magnetic order, or give one to a crystal that really has none."], "caution": "The crystal's structure or ground state is in some doubt; see the notes after the results.", "structure": {"origin_choice": 2, "cell": {"a": 5.88, "c": 9.743}, "sites": [["La", "4a", 0, 0.25, 0.125], ["Cu", "8d", 0, 0, 0.5], ["O", "16f", 0.1429, 0.0249, 0.3261]], "relaxed_in": "r²SCAN", "starting_structure": "a calculated one from the Alexandria database"}, "values": {"infrared_active_lines": 12, "strongest_line_cm-1": 475, "its_intensity_km_per_mol": 1131, "total_intensity_km_per_mol": 3529, "highest_polar_longitudinal_frequency_cm-1": 626, "lines": [{"frequency_cm-1": 134, "symmetry": "Au (∥ c)", "relative_intensity": 6, "raman_active": false, "kinetic_energy": "Cu 59%, La 31%"}, {"frequency_cm-1": 146, "symmetry": "Eu (⊥ c)", "relative_intensity": 19, "raman_active": false, "kinetic_energy": "La 48%, Cu 46%"}, {"frequency_cm-1": 148, "symmetry": "Eg", "relative_intensity": null, "raman_active": true, "kinetic_energy": "La 99%"}, {"frequency_cm-1": 167, "symmetry": "Bg", "relative_intensity": null, "raman_active": true, "kinetic_energy": "La 100%"}, {"frequency_cm-1": 167, "symmetry": "Bu", "relative_intensity": null, "raman_active": false, "kinetic_energy": "Cu 86%"}, {"frequency_cm-1": 179, "symmetry": "Au (∥ c)", "relative_intensity": 6, "raman_active": false, "kinetic_energy": "Cu 74%, La 21%"}, {"frequency_cm-1": 185, "symmetry": "Bu", "relative_intensity": null, "raman_active": false, "kinetic_energy": "Cu 83%, O 17%"}, {"frequency_cm-1": 187, "symmetry": "Au (∥ c)", "relative_intensity": 2, "raman_active": false, "kinetic_energy": "Cu 57%, O 38%"}, {"frequency_cm-1": 188, "symmetry": "Eu (⊥ c)", "relative_intensity": 3, "raman_active": false, "kinetic_energy": "Cu 86%"}, {"frequency_cm-1": 249, "symmetry": "Ag", "relative_intensity": null, "raman_active": true, "kinetic_energy": "O 100%"}, {"frequency_cm-1": 259, "symmetry": "Eu (⊥ c)", "relative_intensity": 25, "raman_active": false, "kinetic_energy": "Cu 69%, O 23%"}, {"frequency_cm-1": 288, "symmetry": "Eg", "relative_intensity": null, "raman_active": true, "kinetic_energy": "O 99%"}, {"frequency_cm-1": 303, "symmetry": "Bg", "relative_intensity": null, "raman_active": true, "kinetic_energy": "O 100%"}, {"frequency_cm-1": 325, "symmetry": "Bu", "relative_intensity": null, "raman_active": false, "kinetic_energy": "Cu 93%"}, {"frequency_cm-1": 338, "symmetry": "Eu (⊥ c)", "relative_intensity": 26, "raman_active": false, "kinetic_energy": "O 91%"}, {"frequency_cm-1": 388, "symmetry": "Au (∥ c)", "relative_intensity": 19, "raman_active": false, "kinetic_energy": "O 84%"}, {"frequency_cm-1": 412, "symmetry": "Eg", "relative_intensity": null, "raman_active": true, "kinetic_energy": "O 100%", "motion": "stretches Cu–O"}, {"frequency_cm-1": 415, "symmetry": "Bg", "relative_intensity": null, "raman_active": true, "kinetic_energy": "O 100%"}, {"frequency_cm-1": 417, "symmetry": "Bu", "relative_intensity": null, "raman_active": false, "kinetic_energy": "O 90%"}, {"frequency_cm-1": 454, "symmetry": "Ag", "relative_intensity": null, "raman_active": true, "kinetic_energy": "O 100%", "motion": "stretches Cu–O"}, {"frequency_cm-1": 475, "symmetry": "Eu (⊥ c)", "relative_intensity": 100, "raman_active": false, "kinetic_energy": "O 66%, Cu 34%", "motion": "stretches Cu–O"}, {"frequency_cm-1": 491, "symmetry": "Bu", "relative_intensity": null, "raman_active": false, "kinetic_energy": "O 83%, Cu 17%", "motion": "stretches Cu–O"}, {"frequency_cm-1": 493, "symmetry": "Au (∥ c)", "relative_intensity": 21, "raman_active": false, "kinetic_energy": "O 64%, Cu 36%", "motion": "stretches Cu–O"}, {"frequency_cm-1": 508, "symmetry": "Eg", "relative_intensity": null, "raman_active": true, "kinetic_energy": "O 100%", "motion": "stretches Cu–O"}, {"frequency_cm-1": 525, "symmetry": "Ag", "relative_intensity": null, "raman_active": true, "kinetic_energy": "O 100%"}, {"frequency_cm-1": 546, "symmetry": "Bg", "relative_intensity": null, "raman_active": true, "kinetic_energy": "O 100%", "motion": "stretches Cu–O"}, {"frequency_cm-1": 567, "symmetry": "Au (∥ c)", "relative_intensity": 55, "raman_active": false, "kinetic_energy": "O 79%, Cu 21%", "motion": "stretches Cu–O"}, {"frequency_cm-1": 570, "symmetry": "Eu (⊥ c)", "relative_intensity": 29, "raman_active": false, "kinetic_energy": "O 82%, Cu 18%", "motion": "stretches Cu–O"}, {"frequency_cm-1": 612, "symmetry": "Bu", "relative_intensity": null, "raman_active": false, "kinetic_energy": "O 90%", "motion": "stretches Cu–O"}]}, "ground_state": {"method": "r²SCAN", "program": "dft", "energy_above_hull_meV_per_atom": 0, "magnetic_order": "antiferromagnetic"}, "notes_on_the_results": {"notes": ["The Born charges, as means over directions and each element's atoms, are 4.41 for La, 1.67 for Cu and −1.94 for O.", "The remaining notes are on the crystal's structure and ground state.", "In its magnetic order, a distortion strains the crystal by up to 1.5% and shifts atoms by up to 0.05 Å, which is averaged out in the structure that is given.", "Without a U, the gap in r²SCAN of a compound with moments on an open d shell can be several times too narrow."]}, "run_times": {"this_property": ["r²SCAN finite-difference Γ-point phonons with their ground state (28 atoms, 128 k-points, spin-polarised): 2.3 h on 16 vCPUs (AMD EPYC).", "r²SCAN single point with Berry-phase polarisation, 43 runs (28 atoms, 180 k-points, spin-polarised): 5.0 to 11 min each on 16 vCPUs (AMD EPYC), summing to 6.0 h.", "HSE06 single point (28 atoms, 30 k-points, spin-polarised): 10 min on 16 vCPUs (AMD EPYC).", "HSE06 DFPT permittivity and Born charges with their ground state (28 atoms, 30 k-points, spin-polarised): 94 min on 32 vCPUs (AMD EPYC).", "Together these used 185 vCPU-hours."]}}